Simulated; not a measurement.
{"formula": "Sc5Pd4Au", "space_group": "P4/mmm", "property": "orbital make-up of the electronic states", "method": {"name": "r²SCAN, with Löwdin's projections of the states", "program": "our DFT code", "known_error": "In our tests on 61 crystals, our DFT code and VASP agreed within 0.05 eV on a centre and 1 point on a share nine times in ten, but another choice of orbitals often changes a share by 10 to 60% of itself, and typically moves a centre by 0.1 eV, or by 0.3 for an early metal's d and 0.7 for a metal's p."}, "notes": ["Our DFT code projects the states on free atoms' orbitals, made orthogonal by Löwdin's method, and our own script averages over energy, so counts and shares are approximate.", "A shell's centre is the mean energy of the middle 80% of its filled states, over all its element's atoms, and its marks are the means around their 10% and 90% points. Its count includes its share of the bonds, so a formally empty shell has one too.", "Energies are from the Fermi level, and states are counted down to −12 eV, or −17 for Sc 3d. A shell may have gaps between its marks, so its centre is a mean and needn't be a level. Weight in a distant band can pull a mark far out, and the centre too.", "Densities of states are of both spins, and are converged to about 5%, except beside narrow peaks and in dips. Those at the Fermi level are averaged over about 0.1 eV, so beside a steep edge they take in its tail.", "The rest of the states lies in shells that aren't named, such as most elements' outer s, or in no orbital, as between the atoms. Most metals' empty p shells aren't projected on, so their neighbours' counts and shares take in part of that weight.", "The d shell of Sc is wide enough to take in part of the neighbours' states, so its weight in the filled states and at the Fermi level can be too high.", "These states are calculated without spin–orbit coupling, which would split Au 5d."], "values": {"filled_shells": {"Sc 3d": {"electrons_per_atom": 1.8, "centre_eV": -2.43, "lower_mark_eV": -4.9, "upper_mark_eV": -0.3}, "Pd 4d": {"electrons_per_atom": 9.3, "centre_eV": -3.72, "lower_mark_eV": -4.6, "upper_mark_eV": -2.6}, "Au 5d": {"electrons_per_atom": 9.6, "centre_eV": -5.24, "lower_mark_eV": -5.9, "upper_mark_eV": -3.9}}, "states_at_the_fermi_level_per_eV_per_atom": 0.67, "mean_states_per_eV_per_atom_in_ranges_from_the_fermi_level": {"−1.5 to 0 eV": 0.49, "−0.3 to 0 eV": 0.58, "0 to 0.3 eV": 0.73, "0 to 1.5 eV": 1.16}, "shares_at_the_fermi_level_percent": {"Sc 3d": 56, "Pd 4d": 13, "Au 5d": 1, "the rest": 30}, "states_at_the_fermi_level_per_eV_per_atom_of_its_element": {"Sc 3d": 0.75, "Pd 4d": 0.21, "Au 5d": 0.096}}, "structure": {"cell": {"a": 3.312, "c": 16.562}, "sites": [["Sc", "1a", 0, 0, 0], ["Sc", "2g", 0, 0, 0.1973], ["Sc", "2g", 0, 0, 0.3948], ["Pd", "2h", 0.5, 0.5, 0.0983], ["Pd", "2h", 0.5, 0.5, 0.2959], ["Au", "1d", 0.5, 0.5, 0.5]], "relaxed_in": "r²SCAN", "starting_structure": "a calculated one from the Alexandria database"}, "ground_state": {"method": "r²SCAN", "program": "our DFT code", "energy_above_hull_meV_per_atom": 3, "magnetic_order": "none"}, "notes_on_the_results": {"notes": ["Within 1.5 eV of the Fermi level the density of states, per eV and atom and averaged over about 0.1 eV, is highest (1.90) at +1.00 eV. Within 1.5 eV of the Fermi level it is lowest (0.33) at the lower end of that range."]}, "run_times": {"this_property": ["Our DFT code, r²SCAN single point with density of states (10 atoms, 363 k-points, 1,600-point k-mesh for the density of states): 20 s on 16 vCPUs (AMD EPYC)."]}}